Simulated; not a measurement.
{"formula": "CaLaAu2", "space_group": "Amm2", "property": "Mössbauer parameters", "of": {"nucleus": "197Au"}, "method": {"name": "r²SCAN", "program": "dft", "known_error": "Those of linear gold(I) were 11 to 38% too small, and those of square-planar gold(III) up to 1.9 mm/s off, most of all where the measured one is near zero."}, "notes": ["Spin–orbit coupling is left out, which can move the gradients at and beside Au. In our tests it moved some heavy elements' by next to nothing, and Bi's in Bi₂Se₃ by over half.", "The line was fitted to shifts from −1.47 to +2.45 mm/s, so one outside that range may be further off."], "structure": {"cell": {"a": 4.756, "b": 4.009, "c": 11.114}, "sites": [["Ca", "2a", 0, 0, 0], ["La", "2b", 0.5, 0, 0.2726], ["Au", "2a", 0, 0, 0.7217], ["Au", "2b", 0.5, 0, 0.5524]], "relaxed_in": "r²SCAN", "starting_structure": "a calculated one from the Alexandria database"}, "values": {"sites": {"Au1": {"isomer_shift_mm_per_s": null, "quadrupole_splitting_mm_per_s": 2.0, "Vzz_1e21_V_per_m2": 18.6, "asymmetry": 0.25, "Vzz_axis": "along b"}, "Au2": {"isomer_shift_mm_per_s": null, "quadrupole_splitting_mm_per_s": -1.56, "Vzz_1e21_V_per_m2": -14.6, "asymmetry": 0.22, "Vzz_axis": "along a"}}}, "ground_state": {"method": "r²SCAN", "program": "dft", "energy_above_hull_meV_per_atom": 10, "magnetic_order": "none"}, "notes_on_the_results": {"notes": ["The parameters are for atoms at rest. Velocities are for the γ ray of 77.3 keV. The splitting has the sign of eQVzz, for the ground level's tabulated quadrupole moment Q of +547 mb (Stone, IAEA, INDC(NDS)-0833, 2021). A site's number counts its element's sites in the structure's order.", "At Au1 the isomer shift comes out as +6.98 mm/s.", "At Au2 the isomer shift comes out as +6.79 mm/s.", "By Löwdin's projections in the DFT code, Au1's d orbitals hold 9.62 electrons, and dxy + dx²−y² − (dxz + dyz)/2 − dz² is 0.00, with z along the axis of Vzz; Au2's d orbitals hold 9.64 electrons, and dxy + dx²−y² − (dxz + dyz)/2 − dz² is −0.02, with z along the axis of Vzz. These counts move charge from anions to cations, so they compare only between sites with like neighbours, and to about 0.03 electron. A positive imbalance makes Vzz more positive, but uneven p orbitals, which aren't counted, often outweigh it.", "The isomer shift is against a source in Pt, from the density at the nucleus by a straight line that is fitted to the measured shifts of 12 sites. It misses those by nearly a fifth of their range, so the shift isn't given as a value.", "The remaining notes are on the crystal's structure and ground state.", "The crystal lies 10 meV per atom above another structure of this formula, one built by analogy with a form of LaEuAu₂, in space group P2_1/m."]}, "run_times": {"this_property": ["r²SCAN single point with electric field gradients (4 atoms, 9,600 k-points): 2.0 min on 16 vCPUs (Intel Xeon).", "r²SCAN single point with electric field gradients on a coarser k-mesh as a check (4 atoms, 3,900 k-points): 2.8 min on 4 vCPUs (Intel Xeon).", "r²SCAN single point (4 atoms, 1,920 k-points): 81 s on 4 vCPUs (Intel Xeon).", "Together these used 49 vCPU-minutes."]}}